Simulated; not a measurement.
{"formula": "Ba2HfZrN4", "space_group": "P4mm", "property": "relaxed structure and formation energy", "method": {"name": "r²SCAN", "program": "dft", "known_error": "On compounds other than oxides and halides in our tests, it missed measured formation enthalpies by 0.06 eV per atom and volumes by 1.6% on average. Its competing phases and elements may have used one too. Put on one zero, their energies agreed within 0.13 meV per atom in nine of ten, but about one magnetic run in fifty ended in another state."}, "notes": ["A learned potential took the relaxation's first steps, and DFT finished it. No distortion of lower symmetry was looked for, except any that an order of spins or orbitals brings, so the crystal may be unstable against one.", "The values with spin–orbit coupling rest on a further run, with no atom moved. All the others leave it out.", "The hull is built from a list of measured and predicted phases of these elements, in the same method. Most of those were relaxed by a learned potential and then loosely by DFT, which in a few left the potential's cell as it was.", "In our tests the cohesive energies of 22 transition metals missed by 0.4 eV per atom on average, and a compound carries its elements' errors in proportion.", "A label such as Ba1 counts that element's sites, in the structure's order.", "The formation energy is relative to bcc Ba, hcp Hf, ω-Zr (lower in r²SCAN than its usual form) and N₂ molecules.", "Our list of phases has no other structure of this formula, so none was compared.", "The gap in r²SCAN is typically 20 to 30% too narrow, by our tests."], "structure": {"cell": {"a": 4.15, "c": 8.404}, "sites": [["Ba", "1a", 0, 0, 0], ["Ba", "1b", 0.5, 0.5, 0.3034], ["Hf", "1a", 0, 0, 0.5603], ["Zr", "1b", 0.5, 0.5, 0.7336], ["N", "1a", 0, 0, 0.3248], ["N", "1b", 0.5, 0.5, 0.9701], ["N", "2c", 0.5, 0, 0.6427]], "relaxed_in": "r²SCAN", "before_relaxation": {"source": "a calculated one from the Open Quantum Materials Database", "space_group": "P4mm", "cell": {"a": 4.155, "c": 8.394}, "sites": [["Ba", "1a", 0, 0, 0], ["Ba", "1b", 0.5, 0.5, 0.3044], ["Hf", "1a", 0, 0, 0.5603], ["Zr", "1b", 0.5, 0.5, 0.7342], ["N", "1a", 0, 0, 0.3235], ["N", "1b", 0.5, 0.5, 0.973], ["N", "2c", 0.5, 0, 0.6421]]}}, "values": {"formation_energy_eV_per_atom": -1.555, "energy_above_hull_meV_per_atom": 0, "cohesive_energy_eV_per_atom": 5.97, "band_gap_eV": 1.57, "gap_is_direct": true, "least_direct_gap_eV": 1.57, "density_g_per_cm3": 6.89, "volume_Å3_per_atom": 18.09, "magnetic_order": "none", "formation_energy_with_spin_orbit_eV_per_atom": -1.555, "band_gap_with_spin_orbit_eV": 1.5, "least_direct_gap_with_spin_orbit_eV": 1.5, "dimensions_of_bonding": 3, "is_polar": true, "nearest_neighbours_Å": {"Hf–N": 1.98, "Zr–N": 1.99, "Ba–N": 2.73}, "neighbours": {"Ba1 and Ba2": "5 N at 2.73 to 2.95 Å [BaN₅ square pyramid; more N from 3.53 Å]", "Hf": "5 N (1 at 1.98 and 4 at 2.19 Å) and 4 Zr at 3.28 Å [HfN₅ square pyramid]", "Zr": "5 N (1 at 1.99 and 4 at 2.21 Å) and 4 Hf at 3.28 Å [ZrN₅ square pyramid]", "N1": "1 Hf at 1.98 Å and 5 Ba (1 at 2.73 and 4 at 2.94 Å)", "N2": "1 Zr at 1.99 Å and 5 Ba (1 at 2.80 and 4 at 2.95 Å)", "N3": "2 Hf at 2.19 Å and 2 Zr at 2.21 Å"}, "shortest_distances_of_other_pairs_Å": {"Ba–Zr": 3.62, "Ba–Hf": 3.64, "Ba–Ba": 3.89}, "lowest_mixture_of_other_formulas": [{"formula": "BaHfN2", "space_group": "P4/nmm", "share_of_atoms": 0.5, "formation_energy_eV_per_atom": -1.575, "structure_is_from": "the Materials Project"}, {"formula": "BaZrN2", "space_group": "P4/nmm", "share_of_atoms": 0.5, "formation_energy_eV_per_atom": -1.534, "structure_is_from": "the Materials Project"}], "energy_above_that_mixture_meV_per_atom": 0}, "notes_on_the_results": {"notes": ["Through its 5 N, Ba1 shares edges with 8 Ba, and corners with 4 Ba (Ba–N–Ba 170°), 1 Hf and 4 Zr. Through its 5 N, Ba2 shares edges with 8 Ba, and corners with 4 Ba (Ba–N–Ba 173°), 4 Hf and 1 Zr. Through its 5 N, Hf shares edges with 4 Zr, and corners with 5 Ba and 4 Hf (Hf–N–Hf 143°). Through its 5 N, Zr shares edges with 4 Hf, and corners with 5 Ba and 4 Zr (Zr–N–Zr 140°).", "The relaxed crystal is itself among the listed phases, one from OQMD.", "No moments survive from a start with parallel spins.", "The band gap is direct, at Z. The conduction bands are as low at Γ, to within 0.01 eV."]}, "run_times": {"relaxation_and_ground_state": ["The learned potential PET-MAD, first guess at the structure, which DFT may not use (8 atoms): 20 s on 4 vCPUs (AMD EPYC).", "r²SCAN single point, 3 runs (8 atoms): from 8 s (75 k-points) to 13 s (294 k-points) on 4 vCPUs (AMD EPYC), summing to 34 s.", "r²SCAN relaxation (8 atoms, 64 k-points, 6 steps): 16 s on 4 vCPUs (AMD EPYC).", "r²SCAN single point with band energies, 6 runs (8 atoms, 64 k-points): from 9 s (bands at 6 k-points) to 17 s (bands at 64 k-points) on 4 vCPUs (AMD EPYC), summing to 73 s.", "r²SCAN+SOC single point with band energies (8 atoms, 75 k-points, bands at 10 k-points): 21 s on 4 vCPUs (AMD EPYC).", "Together these used 11 vCPU-minutes."]}}